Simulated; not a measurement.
{"formula": "HfTi5Sn3", "space_group": "P6_3/mcm", "property": "orbital make-up of the electronic states", "method": {"name": "r²SCAN, with Löwdin's projections of the states", "program": "our DFT code", "known_error": "In our tests on 61 crystals, our DFT code and VASP agreed within 0.05 eV on a centre and 1 point on a share nine times in ten, but another choice of orbitals often changes a share by 10 to 60% of itself, and typically moves a centre by 0.1 eV, or by 0.3 for an early metal's d and 0.7 for a metal's p."}, "notes": ["Our DFT code projects the states on free atoms' orbitals, made orthogonal by Löwdin's method, and our own script averages over energy, so counts and shares are approximate.", "A shell's centre is the mean energy of the middle 80% of its filled states, over all its element's atoms, and its marks are the means around their 10% and 90% points. Its count includes its share of the bonds, so a formally empty shell has one too.", "Energies are from the Fermi level, and states are counted down to −17 eV. A shell may have gaps between its marks, so its centre is a mean and needn't be a level. Weight in a distant band can pull a mark far out, and the centre too.", "Densities of states are of both spins, and are converged to about 5%, except beside narrow peaks and in dips. Those at the Fermi level are averaged over about 0.1 eV, so beside a steep edge they take in its tail.", "The rest of the states lies in shells that aren't named, such as most elements' outer s, or in no orbital, as between the atoms. Most metals' empty p shells aren't projected on, so their neighbours' counts and shares take in part of that weight.", "These states are calculated without spin–orbit coupling, which would split Hf 5d and Sn 5p.", "The remaining notes are on the crystal's structure and ground state.", "r²SCAN can give a metal moments that are too large, or that the real one lacks, and can choose the wrong order."], "caution": "The crystal's structure or ground state is in some doubt; see the notes after the results.", "values": {"filled_shells": {"Hf 5d": {"electrons_per_atom": 3.3, "centre_eV": -1.86, "lower_mark_eV": -5.5, "upper_mark_eV": -0.4}, "Ti 3d": {"electrons_per_atom": 3.0, "centre_eV": -1.41, "lower_mark_eV": -4.0, "upper_mark_eV": -0.4}, "Sn 5s": {"electrons_per_atom": 1.3, "centre_eV": -8.33, "lower_mark_eV": -9.4, "upper_mark_eV": -5.9}, "Sn 5p": {"electrons_per_atom": 3.2, "centre_eV": -3.17, "lower_mark_eV": -5.0, "upper_mark_eV": -1.7}}, "states_at_the_fermi_level_per_eV_per_atom": 0.1, "mean_states_per_eV_per_atom_in_ranges_from_the_fermi_level": {"−1.5 to 0 eV": 0.88, "−0.3 to 0 eV": 0.45, "0 to 0.3 eV": 0.31, "0 to 1.5 eV": 1.04}, "shares_at_the_fermi_level_percent": {"Ti 3d": 72, "Hf 5d": 15, "Sn 5p": 5, "Sn 5s": 1, "the rest": 8}, "states_at_the_fermi_level_per_eV_per_atom_of_its_element": {"Hf 5d": 0.14, "Ti 3d": 0.13, "Sn 5s": 0.002, "Sn 5p": 0.015}}, "structure": {"cell": {"a": 8.276, "c": 5.695}, "sites": [["Hf", "2b", 0, 0, 0], ["Ti", "4d", "1/3", "2/3", 0], ["Ti", "6g", 0.3337, 0, 0.25], ["Sn", "6g", 0.663, 0, 0.25]], "relaxed_in": "r²SCAN", "starting_structure": "a calculated one from the Alexandria database"}, "ground_state": {"method": "r²SCAN", "program": "our DFT code", "energy_above_hull_meV_per_atom": 30, "magnetic_order": "antiferromagnetic"}, "notes_on_the_results": {"notes": ["Within 1.5 eV of the Fermi level the density of states, per eV and atom and averaged over about 0.1 eV, is highest (1.53) at −0.45 eV. It stays above half of that from −1.13 to −0.23 eV. Within 1.5 eV of the Fermi level it is lowest (0.095) at +0.05 eV.", "The remaining notes are on the crystal's structure and ground state.", "In its magnetic order, a distortion shifts atoms by up to 0.02 Å, which is averaged out in the structure that is given."]}, "run_times": {"this_property": ["Our DFT code, r²SCAN single point with density of states (36 atoms, 75 k-points, 486-point k-mesh for the density of states, spin-polarised): 7.8 min on 16 vCPUs (Intel Xeon)."]}}